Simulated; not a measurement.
{"formula": "NaTlCa2Cl8", "space_group": "P2/m", "property": "band gap", "method": {"name": "HSE06, without phonons or spin–orbit coupling, but for the values that name the coupling", "program": "dft", "known_error": "In our tests on 150 semiconductors to which it gave 1 to 4 eV, HSE06 missed the measured gap by 0.3 eV on average, and was up to about 1 eV too narrow in ionic ones."}, "notes": ["The change that spin–orbit coupling makes to the gap is from HSE06 made self-consistent with it.", "Coordinates of k are in the reciprocal axes of the conventional cell."], "structure": {"cell": {"a": 6.088, "b": 8.159, "c": 6.426, "beta": 90.01}, "sites": [["Na", "1a", 0, 0, 0], ["Tl", "1b", 0, 0.5, 0], ["Ca", "2l", 0.5, 0.2453, 0.5], ["Cl", "2m", 0.2646, 0, 0.6612], ["Cl", "2n", 0.2508, 0.5, 0.656], ["Cl", "4o", 0.2384, 0.2679, 0.1503]], "relaxed_in": "r²SCAN+rVV10", "starting_structure": "a calculated one from the Alexandria database"}, "values": {"band_gap_eV": 3.26, "gap_type": "indirect", "valence_top_at": "zone-boundary point k = (0.5, 0.5, 0)", "conduction_bottom_at": "zone-boundary point k = (0.5, 0, −0.5)", "least_direct_gap_eV": 3.38, "least_direct_gap_at": "Γ", "band_gap_with_spin_orbit_eV": 3.27, "least_direct_gap_with_spin_orbit_eV": 3.37}, "ground_state": {"method": "r²SCAN+rVV10", "program": "dft", "energy_above_hull_meV_per_atom": 24, "band_gap_eV": 2.4, "band_gap_with_spin_orbit_eV": 2.41, "magnetic_order": "none"}, "run_times": {"this_property": ["HSE06 single point with band energies, 2 runs (12 atoms): 21 s (36 k-points, bands at 6 k-points) and 24 s (12 k-points, bands at 2 k-points) on 16 vCPUs (Intel Xeon).", "HSE06+SOC single point with band energies (12 atoms, 12 k-points, bands at 2 k-points): 80 s on 16 vCPUs (Intel Xeon).", "Together these used 33 vCPU-minutes."]}}